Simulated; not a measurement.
{"formula": "Hf2MoCo", "space_group": "P4/mmm", "property": "optical response and colour of a metal", "method": {"name": "r²SCAN", "program": "dft", "known_error": "In our tests on 21 metals, its reflectance near 633 nm missed the measured one by 4 percentage points in the median, but by 19 to 28 in copper, TiN and AuAl₂, and in an earlier test by 38 in VN."}, "notes": ["The spectrum is that of independent particles, without local fields or spin–orbit coupling. The free electrons' damping isn't calculated, but taken as 0.1 eV. The transitions between bands are smeared by 0.1 eV, and their lifetimes, which would smooth peaks and dips, are left out.", "A reflectance is a flat surface's at normal incidence, and the colour is that of its mirror reflection in daylight. They and ε are means over polarisations. The film is free-standing and has that mean ε, and the sunlight is AM1.5G. The sphere is far smaller than the wavelength, and a value for a range is a mean over photon energy.", "These are the figures of the magnetic order that is given, and can change much with that order. The plasma energy and colour can be far off if the moments are false.", "The lowest plasmon is taken as the first energy at which ε₁ rises through zero with an ε₂ under 2, or under 5 if that zero is sharp. The strongest peak of energy loss can lie far higher. Over 8 eV ε₁ often grazes zero, so the plasmon can be many eV wide, and another zero could have counted. Its energy hasn't been tested against measurement.", "The remaining notes are on the crystal's structure and ground state.", "r²SCAN puts the magnetic metals Cr, Fe and Co too low in energy beside many of their compounds, so one that has been made can seem unstable, most of all where that element is among its competing phases.", "r²SCAN can give a metal moments that are too large, or that the real one lacks, and can choose the wrong order."], "structure": {"cell": {"a": 4.567, "c": 3.245}, "sites": [["Hf", "2e", 0, 0.5, 0.5], ["Mo", "1a", 0, 0, 0], ["Co", "1c", 0.5, 0.5, 0]], "relaxed_in": "r²SCAN", "starting_structure": "a calculated one from the Alexandria database"}, "values": {"unscreened_plasma_energy_of_free_electrons_eV": 4.61, "least_unscreened_plasma_energy_over_polarisations_eV": 4.07, "polarisation_of_plasmon_and_onset": "along c", "lowest_plasmon_eV": 13.93, "interband_onset_eV": null, "reflectance_percent": {"450 nm": 50, "550 nm": 49, "633 nm": 49, "650 nm": 50}, "permittivity_at_633_nm": {"ε1": 2.0, "ε2": 17}, "interband_ε2": {"0.5 eV": 108, "0.75 eV": 55, "1 eV": 30, "1.25 eV": 20, "1.5 eV": 21, "2 eV": 17, "3 eV": 20, "5 eV": 13}, "colour_CIELAB": {"L*": 76, "a*": 0, "b*": -1, "C*": 2}, "sunlight_absorbed_by_an_opaque_piece_percent": 40, "daylight_through_a_10_nm_film_percent": 24, "width_of_hyperbolic_range_eV": 0.0, "absorption_of_a_small_sphere_in_water_um2_per_um3": {"400 to 700 nm": 12, "700 to 1350 nm": 5.9}, "mean_interband_ε2_from_800_to_2500_nm": 41}, "ground_state": {"method": "r²SCAN", "program": "dft", "energy_above_hull_meV_per_atom": 123, "magnetic_order": "antiferromagnetic"}, "notes_on_the_results": {"notes": ["The free electrons' plasma energy is 4.61 eV (4.1 across c and 5.5 along c). The plasmon is given for light polarised along c, where the crystal conducts best. That polarisation's ε₁ first rises through zero at 2.08 eV, but with an ε₂ of 18 that is too damped to count as a plasmon. The lowest zero that is sharp, or has little loss, is the plasmon at 13.93 eV.", "For light polarised along c, the ε₂ of the transitions between bands is already over 1 at 0.3 eV, the lowest energy that is looked at, so no onset is given. A clear window, in which it stays under 1 just above the plasmon, is looked for only where the plasmon lies under 5 eV.", "At 633 nm, by axis, ε is 3.6 + 16i across c and −1.4 + 19i along c. Depending on the polarisation, it reflects 46% across c and 54% along c, a contrast of 8 points.", "The absorption of a small sphere of it in water has no strong, clear peak between 0.5 and 5 eV, but rises to 42 μm² per μm³ by 5 eV. The sphere's plasmon needs ε₁ near −3.5 and a small ε₂.", "From 3.56 eV to 3.96 eV, ε₁ is negative for one polarisation and positive for another, and that is the widest of several such stretches. But to count as hyperbolic it has to be larger in size than ε₂ in both, and no such range is 0.05 eV wide. Within that stretch it comes nearest at 3.85 eV, where ε is −1.0 + 17i across c and 1.1 + 16i along c."]}, "run_times": {"this_property": ["r²SCAN single point with independent-particle optics (8 atoms, 1,584 k-points, 396-point k-mesh for the optics, 166 bands, k·p interpolation between the k-points, spin-polarised): 2.2 min on 16 vCPUs (Intel Xeon)."]}}